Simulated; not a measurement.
{"formula": "Y2Mo2O7", "space_group": "I4_1/a", "property": "vacancy", "of": {"defect": "Mo vacancy", "charge": 0}, "method": {"name": "r²SCAN+U (U = 2.7 eV on Mo) supercell, relaxed in a fixed cell", "program": "dft"}, "notes": ["Only the neutral defect was calculated, though in a crystal with a gap a charged one may cost less.", "The remaining notes are on the crystal's structure and ground state.", "The gap in r²SCAN+U may be too narrow, but a U on Mo or W can also open a gap in a crystal that is really a metal.", "r²SCAN+U can choose the wrong magnetic order, or give one to a crystal that really has none.", "With a U, an order of the d orbitals can distort a crystal far more than it really does."], "structure": {"origin_choice": 2, "cell": {"a": 7.288, "c": 10.278}, "sites": [["Y", "8c", 0, 0, 0], ["Mo", "8d", 0, 0, 0.5], ["O", "4a", 0, 0.25, 0.125], ["O", "8e", 0, 0.25, 0.4129], ["O", "16f", 0.2102, 0.0337, 0.6334]], "relaxed_in": "r²SCAN+U (U = 2.7 eV on Mo)", "starting_structure": "a measured one from the Crystallography Open Database"}, "values": {"formation_energy_with_its_atom_put_in_its_element_eV": null, "element_as": null, "change_of_net_moment_muB": null}, "ground_state": {"method": "r²SCAN+U", "program": "dft", "energy_above_hull_meV_per_atom": 0, "magnetic_order": "ferromagnetic"}, "notes_on_the_results": {"notes": ["Its energy isn't settled. With the atom put back, the supercell doesn't return to the crystal's state, but stays 0.89 eV above it. It changes the moments of atoms over 5.1 Å away by up to 0.6 μB, so the supercell has left the crystal's magnetic state. It changes how the orbitals are filled over 5.1 Å away, so the supercell has left the crystal's state. In a supercell of 88 atoms that repeats every 10.3 Å, the calculation gave 4.34 eV for the vacancy, against Mo's fitted energy. Relaxed again without the vacancy, the supercell stays 0.89 eV above the undistorted crystal, so the vacancy is set against the undistorted one, with only 0.05 eV taken off for that. The cell's net moment changed by −6.00 μB. A lone vacancy's energy in this crystal may be very different, so nothing here counts as a value. A learned potential (PET-OMat) gave DFT its first guess. Three further starting structures for DFT had a new bond or two between the vacancy's anions. Those gave no clearly lower form.", "The remaining notes are on the crystal's structure and ground state.", "The crystal's relaxation began in space group Fd-3m with 22 atoms in the primitive cell, and didn't keep that symmetry.", "The gap depends on the magnetic order: on the k-points of the final runs in r²SCAN+U, an order with opposed spins at +9.6 meV per Mo has a gap about 0.3 eV wider than the given order's."]}, "run_times": {"this_property": ["The learned potential PET-OMat, relaxations of a supercell with a vacancy (87 atoms, 1 defect position): 74 s on 16 vCPUs (AMD EPYC).", "r²SCAN+U relaxation in a fixed cell, 17 runs (16 k-points, spin-polarised): from 7.3 min (87 atoms, 15 steps) to 37 min (87 atoms, 27 steps) on 16 vCPUs (AMD EPYC), summing to 5.0 h.", "r²SCAN+U single point (22 atoms, 4×4×4 k-mesh, spin-polarised): 20 s on 4 vCPUs (AMD EPYC).", "r²SCAN+U single point, 3 runs (spin-polarised): from 13 s (22 atoms, 144 k-points) to 8.6 min (88 atoms, 36 k-points) on 16 vCPUs (AMD EPYC), summing to 11 min.", "Together these used 83 vCPU-hours.", "Its runs, timed or not, include those on the perfect crystal, but not any shared ones behind its element's energy."]}}